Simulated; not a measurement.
{"formula": "NdPS", "space_group": "Pnma", "property": "point defect", "of": {"defect": "S vacancy", "site": ["S", "4c", 0.4844, 0.25, 0.6894]}, "method": {"name": "r²SCAN supercell at one k-point, searched from several starting structures in PBEsol, corrected for its size, and set against HSE06's band edges", "program": "VASP 6.6.1, with our DFT code for the band edges and the permittivity, and pydefect 0.10.1 for the correction", "known_error": "Seven anion vacancies' levels were 0.6 eV from measured ones on average; formation energies were 0.5 eV off for Schottky and Frenkel pairs, nearly all in halides, and a like calculation of neutral oxygen vacancies was 0.8 eV off."}, "notes": ["Charges from +2 to −2 were calculated, in a supercell of 96 atoms whose images lie 11.2 Å apart. There, at one mean-value k-point, away from Γ, VASP relaxed nine defect structures with PBEsol, and then, with r²SCAN, the best at each charge that the defect held. A relaxation stops, often at its first step in the second functional, once it is predicted to gain under 4 meV more in the first or 8 meV in the second, and that gain is counted. One that runs out of steps may have up to 50 meV left. The size correction (after Kumagai and Oba) uses a static permittivity of 15.6 to 17.6 by axis. Of two sites it is on the one that is lowest at a charge of 0, by 0.24 eV in PBEsol. Its other charges were started only there, and on another site its levels may differ.", "The remaining notes are on the crystal's structure and ground state.", "Nd is calculated as trivalent, with its 4f electrons held in the core, so their moment and levels are left out. Its PAW file is pslibrary's, regenerated with an added f projector that was set by agreement with VASP."], "caution": "Some of these results are doubtful; see the notes after them.", "structure": {"cell": {"a": 5.586, "b": 5.517, "c": 17.196}, "sites": [["Nd", "4c", 0.0164, 0.25, 0.148], ["Nd", "4c", 0.483, 0.25, 0.8626], ["P", "8d", 0.1949, 0.5451, 0.9972], ["S", "4c", 0.0124, 0.25, 0.3175], ["S", "4c", 0.4844, 0.25, 0.6894]], "relaxed_in": "r²SCAN", "starting_structure": "a calculated one from the Materials Project"}, "values": {"host_band_gap_eV": 0.76, "stable_charges": [2, 1, 0], "transition_levels": [{"charges": "+2/+1", "above_valence_band_eV": 0.7, "below_conduction_band_eV": 0.06, "kind": "shallow donor"}, {"charges": "+1/0", "above_valence_band_eV": 0.75, "below_conduction_band_eV": 0.02, "kind": "shallow donor"}], "formation_energy_with_fermi_level_at_valence_band_top_eV": {"+2": 0.43, "+1": 1.13, "0": 1.88}, "formation_energy_with_fermi_level_in_mid_gap_eV": 1.2, "growth_for_these_energies": {"favours_the_defect": "most", "chemical_potentials_from_elements_at_0_K_eV": {"S": -1.84}, "in_equilibrium_with": ["solid NdP from the Materials Project"]}, "opposite_growth": {"chemical_potentials_from_elements_at_0_K_eV": {"S": -1.09}, "in_equilibrium_with": ["elemental P", "solid Nd₂S₃ from the Materials Project"], "adds_to_formation_energy_eV": 0.75}}, "ground_state": {"method": "r²SCAN", "program": "our DFT code", "energy_above_hull_meV_per_atom": 0, "magnetic_order_without_4f_moments": "none"}, "notes_on_the_results": {"notes": ["Aligned by the mean electrostatic potential, HSE06's valence-band top lies 0.26 eV below r²SCAN's, and its conduction-band bottom level with r²SCAN's, whose gap is 0.50 eV with the supercell's settings. The 4f electrons of Nd are held in the core, so any band edge, level or trapping that they would bring is left out. Unless it is said below, a deep level stays put while those edges move, so its depth changes by that edge's shift.", "The level (+2/+1) is shallow: no deeper state of its electron was found by a search that began in PBEsol, and a hydrogen-like model with a calculated band mass of 0.32 free-electron masses binds it by roughly 0.063 eV. The level (+1/0) is shallow: no deeper state of its electron was found by a search that began in PBEsol, and a hydrogen-like model with a calculated band mass of 0.32 free-electron masses binds it by roughly 0.016 eV.", "At a charge of +2, its 5 nearest Nd (at first 2.85 to 2.98 Å away) move about 0.15 Å outwards.", "No search was made for a distortion that traps its electron on the host's atoms, and one so light is taken to stay free.", "The remaining notes are on the crystal's structure and ground state.", "Learned potentials relaxed some other structures of this formula and put them higher, and DFT didn't calculate them, so one may still be lower.", "In r²SCAN, a gap as narrow as this crystal's is often half the real one, or less."]}, "run_times": {"this_property": ["Our DFT code, r²SCAN single point (24 atoms, 18 k-points): 12 s on 4 vCPUs (AMD EPYC).", "Our DFT code, HSE06 single point with band energies (24 atoms, 36 k-points, bands at 5 k-points): 7.1 min on 32 vCPUs (AMD EPYC).", "Our DFT code, r²SCAN single point with band energies (24 atoms, 36 k-points, bands at 4 k-points): 25 s on 4 vCPUs (AMD EPYC).", "Our DFT code, r²SCAN DFPT Γ-point phonons, permittivity and Born charges with their ground state (24 atoms, 50 k-points, 6×6×6 k-mesh for the field's response in a reduced basis): 22 min on 16 vCPUs (AMD EPYC).", "pydefect, finite-size charge corrections, 7 runs: 3 to 4 s each on 4 vCPUs (AMD EPYC), summing to 24 s.", "Its runs, timed or not, include those on the perfect crystal, and any on an element, but not those behind its hull of competing phases."]}}